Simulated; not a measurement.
{"formula": "Fe3Al2Si", "space_group": "P-3m1", "property": "phonon-limited electrical resistivity", "method": {"name": "An attempt at harmonic phonons and their coupling to each spin's electrons by linear response in PBEsol, without spin–orbit coupling", "program": "dft", "known_error": "It leaves out magnons and disorder of the spins, and in our tests it gave 0.24 to 0.79 times the measured resistivities of seven magnets that are ordered at 300 K, and Fe's current a polarisation of 21%, against 77% measured in a film (arXiv:2412.20531)."}, "notes": ["It's in PBEsol since we don't run r²SCAN's linear response on magnets.", "The remaining notes are on the crystal's structure and ground state.", "r²SCAN puts the magnetic metals Cr, Fe and Co too low in energy beside many of their compounds, so one that has been made can seem unstable, most of all where that element is among its competing phases.", "r²SCAN can give a metal moments that are too large, or that the real one lacks, and can choose the wrong order."], "caution": "The crystal's structure or ground state is in some doubt; see the notes after the results.", "structure": {"cell": {"a": 3.974, "c": 4.907}, "sites": [["Fe", "1a", 0, 0, 0], ["Fe", "2d", "1/3", "2/3", 0.3474], ["Al", "2d", "1/3", "2/3", 0.8432], ["Si", "1b", 0, 0, 0.5]], "relaxed_in": "r²SCAN", "starting_structure": "a calculated one from the Alexandria database"}, "values": {"resistivity_300K_microohm_cm": null}, "ground_state": {"method": "r²SCAN", "program": "dft", "energy_above_hull_meV_per_atom": 66, "magnetic_order": "antiferromagnetic", "kind_of_order_is_decided_in_this_method": false}, "notes_on_the_results": {"notes": ["No value is given. PBEsol loses its moments, so the response would be of another state than the ground state's. Either state may be the real one.", "The remaining notes are on the crystal's structure and ground state.", "The magnetic order is undecided, since the lowest states are too close to rank with confidence.", "In its magnetic order, a distortion strains the crystal by up to 1.7% and shifts atoms by up to 0.05 Å, which is averaged out in the structure that is given."]}, "run_times": {"this_property": ["PBEsol single point, 2 runs (12 atoms): 12 s (72 k-points, spin-polarised) and 28 s (630 k-points) on 4 vCPUs (Intel Xeon).", "PBEsol single point (12 atoms, 630 k-points, spin-polarised): 13 s on 16 vCPUs (Intel Xeon).", "PBEsol relaxation (12 atoms, 280 k-points, 6 steps): 15 s on 16 vCPUs (Intel Xeon).", "Together these used 10 vCPU-minutes."]}}